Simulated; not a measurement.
{"formula": "RbEuPSe4", "space_group": "P2_1/m", "property": "band gap", "method": {"name": "HSE06, without phonons or spin–orbit coupling", "program": "our DFT code", "known_error": "In our tests on three rock-salt chalcogenides of divalent europium, HSE06's gap was 1 to 1.5 eV narrower than the measured one, and we have no test on its other compounds."}, "notes": ["Whether the gap is direct is judged in the zone of the magnetic cell, which is twice as large as the crystal's primitive cell and folds its bands.", "With divalent europium this gap depends on the code: VASP's is usually about 0.3 eV narrower than our DFT code's.", "HSE06 with spin–orbit coupling isn't set up here for magnets.", "The remaining notes are on the crystal's structure and ground state.", "r²SCAN can make the volume of a compound of divalent Eu 5% too small.", "r²SCAN puts europium's filled 4f states too high, so the real gap may be much wider than r²SCAN's.", "r²SCAN+rVV10 can choose the wrong magnetic order, or give one to a crystal that really has none."], "caution": "The crystal's structure or ground state is in some doubt; see the notes after the results.", "values": {"band_gap_eV": 1.55, "gap_type": "indirect, but nearly direct", "least_direct_gap_eV": 1.57, "band_gap_with_spin_orbit_eV": null}, "structure": {"cell": {"a": 6.745, "b": 6.962, "c": 9.283, "beta": 108.65}, "sites": [["Rb", "2e", 0.2212, 0.25, 0.4283], ["Eu", "2e", 0.273, 0.25, 0.9544], ["P", "2e", 0.6956, 0.25, 0.8091], ["Se", "2e", 0.8779, 0.25, 0.0544], ["Se", "2e", 0.8957, 0.25, 0.6628], ["Se", "4f", 0.4867, 0.5038, 0.7657]], "relaxed_in": "r²SCAN+rVV10", "starting_structure": "a calculated one, made by putting other elements into a structure from the Materials Project or the Crystallography Open Database and relaxing it with the learned potential PET-OMat"}, "ground_state": {"method": "r²SCAN+rVV10", "program": "our DFT code", "energy_above_hull_meV_per_atom": 4, "band_gap_eV": 0.15, "magnetic_order": "antiferromagnetic", "kind_of_order_is_decided_in_this_method": false}, "notes_on_the_results": {"notes": ["The remaining notes are on the crystal's structure and ground state.", "The magnetic order is undecided, since the lowest states are too close to rank with confidence."]}, "run_times": {"this_property": ["Our DFT code, HSE06 single point with band energies (28 atoms, 12 k-points, bands at 6 k-points, spin-polarised): 88 s on 32 vCPUs (Intel Xeon)."]}}